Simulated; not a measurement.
{"formula": "AuGaCr4S8", "space_group": "F-43m", "property": "relaxed structure and formation energy", "method": {"name": "r²SCAN", "program": "dft", "known_error": "On compounds other than oxides and halides in our tests, it missed measured formation enthalpies by 0.06 eV per atom and volumes by 1.6% on average. Its competing phases and elements may have used any of our builds. Put on one zero, their energies agreed within 0.13 meV per atom in nine of ten, but about one magnetic run in fifty ended in another state."}, "notes": ["A learned potential took the relaxation's first steps, and DFT finished it. No distortion of lower symmetry was looked for, except any that an order of spins or orbitals brings, so the crystal may be unstable against one.", "The values with spin–orbit coupling rest on a further run, with no atom moved and the spins started along c. All the others leave it out.", "The hull is built from a list of measured and predicted phases of these elements, in the same method. Most of those were relaxed by a learned potential and then loosely by DFT, which in a few left the potential's cell as it was.", "In our tests the cohesive energies of 22 transition metals missed by 0.4 eV per atom on average, and a compound carries its elements' errors in proportion.", "A label such as S1 counts that element's sites, in the structure's order.", "Our list of phases has no other structure of this formula, so none was compared.", "Its gap is called direct or indirect in the zone of the magnetic cell, which is twice as large as the crystal's primitive cell and folds its bands.", "r²SCAN can choose the wrong magnetic order, or give one to a crystal that really has none."], "caution": "Some of these results are doubtful; see the notes after them.", "values": {"formation_energy_eV_per_atom": -0.921, "energy_above_hull_meV_per_atom": 7, "cohesive_energy_eV_per_atom": 4.05, "band_gap_eV": 1.01, "gap_is_direct": false, "least_direct_gap_eV": 1.03, "density_g_per_cm3": 4.75, "volume_Å3_per_atom": 18.24, "magnetic_order": "antiferromagnetic", "kind_of_order_is_decided_in_this_method": true, "net_moment_μB_per_formula_unit": 0.0, "formation_energy_with_spin_orbit_eV_per_atom": -0.921, "band_gap_with_spin_orbit_eV": 0.98, "dimensions_of_bonding": 3, "is_polar": false, "nearest_neighbours_Å": {"Ga–S": 2.32, "Cr–S": 2.36, "Au–S": 2.42}, "neighbours": {"Au": "4 S at 2.42 Å [AuS₄ tetrahedron]", "Ga": "4 S at 2.32 Å [GaS₄ tetrahedron]", "Cr": "6 S (3 at 2.36 and 3 at 2.47 Å) [CrS₆ octahedron, angles 85 to 95°]", "S1": "1 Ga at 2.32 Å and 3 Cr at 2.47 Å", "S2": "3 Cr at 2.36 Å and 1 Au at 2.42 Å"}, "shortest_distances_of_other_pairs_Å": {"Cr–Cr": 3.48}, "lowest_mixture_of_other_formulas": [{"formula": "Cr2S3", "space_group": "R-3", "share_of_atoms": 0.357, "formation_energy_eV_per_atom": -1.044, "structure_is_from": "the Materials Project"}, {"formula": "GaCrS3", "space_group": "Pnma", "share_of_atoms": 0.357, "formation_energy_eV_per_atom": -0.949, "structure_is_by_analogy": true}, {"formula": "AuCrS2", "space_group": "R-3m", "share_of_atoms": 0.286, "formation_energy_eV_per_atom": -0.756}], "energy_above_that_mixture_meV_per_atom": 7}, "structure": {"cell": {"a": 10.072}, "sites": [["Au", "4a", 0, 0, 0], ["Ga", "4c", 0.25, 0.25, 0.25], ["Cr", "16e", 0.6279, 0.6279, 0.6279], ["S", "16e", 0.3829, 0.3829, 0.3829], ["S", "16e", 0.8615, 0.8615, 0.8615]], "relaxed_in": "r²SCAN", "before_relaxation": {"source": "a guess, made by putting other elements into another crystal's structure, and relaxing or resizing it with learned potentials", "space_group": "F-43m", "cell": {"a": 10.091}, "sites": [["Au", "4a", 0, 0, 0], ["Ga", "4c", 0.25, 0.25, 0.25], ["Cr", "16e", 0.6284, 0.6284, 0.6284], ["S", "16e", 0.3829, 0.3829, 0.3829], ["S", "16e", 0.8615, 0.8615, 0.8615]]}}, "notes_on_the_results": {"notes": ["Through its 4 S, Au shares corners with 12 Cr. Through its 4 S, Ga shares corners with 12 Cr. Through its 6 S, Cr shares edges with 6 Cr, and corners with 3 Au and 3 Ga.", "The formation energy is relative to fcc Au, α-Ga, antiferromagnetic bcc Cr and orthorhombic S₈.", "The relaxed crystal is itself among the listed phases, one built by analogy with a form of CuGaCr₄S₈.", "In its magnetic order, a distortion strains the crystal by up to 0.3%, which is averaged out in the structure that is given.", "Without a U, the gap in r²SCAN of a compound with moments on an open d shell can be several times too narrow."]}, "run_times": {"relaxation_and_ground_state": ["The learned potential PET-OMat, first guess at the structure, which DFT may not use (14 atoms): 11 s on 4 vCPUs (AMD EPYC).", "r²SCAN single point, 8 runs: from 7 s (14 atoms, 4×4×4 k-mesh, light settings) to 36 s (28 atoms, 32 k-points, spin-polarised, light settings) on 4 vCPUs (AMD EPYC), summing to 2.8 min.", "r²SCAN single point, 2 runs (28 atoms, spin-polarised): 13 s (32 k-points, light settings) and 37 s (108 k-points) on 16 vCPUs (AMD EPYC).", "r²SCAN relaxation, 2 runs (spin-polarised): 16 s (14 atoms, 6×6×6 k-mesh, 6 steps) and 33 s (28 atoms, 36 k-points, 7 steps) on 16 vCPUs (AMD EPYC).", "r²SCAN single point with band energies, 5 runs (28 atoms, spin-polarised): from 20 s (18 k-points, bands at 10 k-points) to 48 s (108 k-points, bands at 30 k-points) on 16 vCPUs (AMD EPYC), summing to 3.0 min.", "r²SCAN+SOC single point with band energies (28 atoms, 18 k-points, bands at 10 k-points): 3.2 min on 16 vCPUs (AMD EPYC).", "Together these used 2.3 vCPU-hours."]}}